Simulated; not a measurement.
{"formula": "LaPd2Ge3", "space_group": "I4/mmm", "property": "orbital make-up of the electronic states", "method": {"name": "r²SCAN, with Löwdin's projections of the states", "program": "our DFT code", "known_error": "In our tests on 61 crystals, our DFT code and VASP agreed within 0.05 eV on a centre and 1 point on a share nine times in ten, but another choice of orbitals often changes a share by 10 to 60% of itself, and typically moves a centre by 0.1 eV, or by 0.3 for an early metal's d and 0.7 for a metal's p."}, "notes": ["Our DFT code projects the states on free atoms' orbitals, made orthogonal by Löwdin's method, and our own script averages over energy, so counts and shares are approximate.", "A shell's centre is the mean energy of the middle 80% of its filled states, over all its element's atoms, and its marks are the means around their 10% and 90% points. Its count includes its share of the bonds, so a formally empty shell has one too.", "Energies are from the Fermi level, and states are counted down to −12 eV, or −17 for La 5d, Ge 4s and Ge 4p. A shell may have gaps between its marks, so its centre is a mean and needn't be a level. Weight in a distant band can pull a mark far out, and the centre too.", "Densities of states are of both spins, and are converged to about 5%, except beside narrow peaks and in dips. Those at the Fermi level are averaged over about 0.1 eV, so beside a steep edge they take in its tail.", "The rest of the states lies in shells that aren't named, such as most elements' outer s, or in no orbital, as between the atoms. Most metals' empty p shells aren't projected on, so their neighbours' counts and shares take in part of that weight.", "The d shell of La is wide enough to take in part of the neighbours' states, so its weight in the filled states and at the Fermi level can be too high.", "The f shell of La is empty in the free atom, so its count is mixed in from other states, and its weight in the filled states and at the Fermi level depends much on the projection."], "structure": {"cell": {"a": 4.322, "c": 25.375}, "sites": [["La", "4e", 0, 0, 0.15], ["Pd", "4d", 0, 0.5, 0.25], ["Pd", "4e", 0, 0, 0.4023], ["Ge", "4e", 0, 0, 0.3028], ["Ge", "8g", 0, 0.5, 0.0484]], "relaxed_in": "r²SCAN", "starting_structure": "a calculated one from the Alexandria database"}, "values": {"filled_shells": {"La 5d": {"electrons_per_atom": 2.1, "centre_eV": -2.5, "lower_mark_eV": -7.7, "upper_mark_eV": -0.3}, "La 4f": {"electrons_per_atom": 0.2, "centre_eV": -2.02, "lower_mark_eV": -5.4, "upper_mark_eV": -0.2}, "Pd 4d": {"electrons_per_atom": 9.2, "centre_eV": -3.72, "lower_mark_eV": -5.2, "upper_mark_eV": -2.0}, "Ge 4s": {"electrons_per_atom": 1.4, "centre_eV": -8.73, "lower_mark_eV": -10.8, "upper_mark_eV": -3.3}, "Ge 4p": {"electrons_per_atom": 2.7, "centre_eV": -3.17, "lower_mark_eV": -6.7, "upper_mark_eV": -0.6}}, "states_at_the_fermi_level_per_eV_per_atom": 0.47, "mean_states_per_eV_per_atom_in_ranges_from_the_fermi_level": {"−1.5 to 0 eV": 0.52, "−0.3 to 0 eV": 0.47, "0 to 0.3 eV": 0.51, "0 to 1.5 eV": 0.36}, "shares_at_the_fermi_level_percent": {"Ge 4p": 39, "La 5d": 26, "Pd 4d": 20, "Ge 4s": 5, "La 4f": 4, "the rest": 6}, "states_at_the_fermi_level_per_eV_per_atom_of_its_element": {"La 5d": 0.74, "La 4f": 0.1, "Pd 4d": 0.28, "Ge 4s": 0.043, "Ge 4p": 0.37}}, "ground_state": {"method": "r²SCAN", "program": "our DFT code", "energy_above_hull_meV_per_atom": 64, "magnetic_order": "none"}, "notes_on_the_results": {"notes": ["Within 1.5 eV of the Fermi level the density of states, per eV and atom and averaged over about 0.1 eV, is highest (0.58) at −0.55 eV. Within 1.5 eV of the Fermi level it is lowest (0.20) at +1.30 eV."]}, "run_times": {"this_property": ["Our DFT code, r²SCAN single point with density of states (12 atoms, 8×8×8 k-mesh, 16×16×16 k-mesh for the density of states): 27 s on 16 vCPUs (AMD EPYC)."]}}